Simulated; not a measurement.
{"formula": "C3H9B3Cl9N3Si3", "space_group": "R3c", "property": "orbital make-up of the electronic states", "method": {"name": "r²SCAN+rVV10, with Löwdin's projections of the states", "program": "our DFT code", "known_error": "In our tests on 61 crystals, our DFT code and VASP agreed within 0.05 eV on a centre and 1 point on a share nine times in ten, but another choice of orbitals often changes a share by 10 to 60% of itself, and typically moves a centre by 0.1 eV, or by 0.3 for an early metal's d and 0.7 for a metal's p."}, "notes": ["Our DFT code projects the states on free atoms' orbitals, made orthogonal by Löwdin's method, and our own script averages over energy, so counts and shares are approximate.", "A shell's centre is the mean energy of the middle 80% of its filled states, over all its element's atoms, and its marks are the means around their 10% and 90% points. Its count includes its share of the bonds, so a formally empty shell has one too.", "Energies are from the valence-band top, and states are counted down to −12 eV. A shell may have gaps between its marks, so its centre is a mean and needn't be a level. Weight in a distant band can pull a mark far out, and the centre too.", "The shares of the highest filled and the lowest empty state are means over any states that are degenerate with them. Those within 0.3 eV can differ, since a flatter band nearby can outweigh that state.", "The remaining notes are on the crystal's structure and ground state.", "In a crystal of molecules, the gap in r²SCAN+rVV10 was typically 35 to 45% narrower than by G₀W₀ in our tests."], "caution": "Some of these results are doubtful; see the notes after them.", "structure": {"cell": {"a": 16.806, "c": 11.931}, "sites": [["Si", "18b", 0.0162, 0.2253, 0], ["B", "18b", 0.002, 0.0873, 0.8501], ["C", "18b", 0.0043, 0.1825, 0.8564], ["N", "18b", 0.0846, 0.002, 0.3493], ["H", "18b", 0.0627, 0.2362, 0.8098], ["H", "18b", 0.1455, 0.0038, 0.3509], ["H", "18b", 0.1553, 0.4303, 0.4891], ["Cl", "18b", 0.029, 0.3534, 0.007], ["Cl", "18b", 0.0967, 0.5355, 0.2403], ["Cl", "18b", 0.1947, 0.4338, 0.7629]], "relaxed_in": "r²SCAN+rVV10", "starting_structure": "a measured one from the Crystallography Open Database"}, "values": {"filled_shells": {"Si 3p": {"electrons_per_atom": 1.4, "centre_eV": -4.27, "lower_mark_eV": -9.5, "upper_mark_eV": -2.5}, "B 2p": {"electrons_per_atom": 1.6, "centre_eV": -3.52, "lower_mark_eV": -9.9, "upper_mark_eV": -0.5}, "C 2p": {"electrons_per_atom": 3.6, "centre_eV": -3.09, "lower_mark_eV": -5.7, "upper_mark_eV": -1.0}, "N 2p": {"electrons_per_atom": 4.2, "centre_eV": -3.44, "lower_mark_eV": -7.1, "upper_mark_eV": 0.0}, "H 1s": {"electrons_per_atom": 0.7, "centre_eV": -5.45, "lower_mark_eV": -11.7, "upper_mark_eV": -2.3}, "Cl 3p": {"electrons_per_atom": 5.4, "centre_eV": -2.34, "lower_mark_eV": -4.9, "upper_mark_eV": -1.1}}, "shares_within_0.3_eV_of_the_valence_band_top_percent": {"N 2p": 77, "B 2p": 11, "Cl 3p": 5, "C 2p": 3, "H 1s": 1, "Si 3p": 1, "the rest": 1}, "shares_within_0.3_eV_of_the_conduction_band_bottom_percent": {"Cl 3p": 21, "Si 3p": 13, "B 2p": 12, "H 1s": 4, "N 2p": 3, "C 2p": 2, "the rest": 44}, "shares_of_the_highest_filled_state_percent": {"N 2p": 74, "B 2p": 11, "Cl 3p": 8, "C 2p": 4, "H 1s": 1, "Si 3p": 1, "the rest": 2}, "shares_of_the_lowest_empty_state_percent": {"Cl 3p": 21, "H 1s": 10, "Si 3p": 10, "C 2p": 2, "N 2p": 1, "the rest": 57}}, "ground_state": {"method": "r²SCAN+rVV10", "program": "our DFT code", "energy_above_hull_meV_per_atom": 59, "magnetic_order": "none"}, "notes_on_the_results": {"notes": ["What a shell has below the lowest energy that is counted, as in the 2s bands of N, O and F, is left out, so its count can be short. That limit may run through a band here, so the marks and centres of H 1s may depend on it.", "The rest of the states lies in shells that aren't named, such as most elements' outer s, or in no orbital, as between the atoms. At the conduction-band bottom it is so large that the named shells are a poor description.", "The remaining notes are on the crystal's structure and ground state.", "Its volume ends 7% smaller than in the measured structure from which it began. The calculation leaves out thermal and zero-point expansion."]}, "run_times": {"this_property": ["Our DFT code, r²SCAN+rVV10 single point with density of states (60 atoms, 3×3×3 k-mesh, 6×6×6 k-mesh for the density of states): 3.6 min on 16 vCPUs (Intel Xeon)."]}}